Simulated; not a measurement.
{"fragment": "Ir(acac)(CO)2", "formula": "IrC7H7O4", "abbreviations": {"acac": "acetylacetonate, C5H7O2"}, "face": "Ir(211)", "about": "Part of a network of reactions for the thermal atomic layer deposition of Ir on itself. The slab was cut from the crystal at rev-vdW-DF2's lattice (a = 3.859 Å), and is 8.5 Å thick, with its lowest 50% of atoms held. It has (111) terraces three atoms wide, between (100) steps. In rev-vdW-DF2's tests of this slab with Cl, CO and an adatom, a finer k-mesh than the energies' moved an energy of adsorption by up to 0.008 eV (0.4%), a wider cell (where the site was the same) by 0.009 eV (0.5%), and more held layers by 0.02 eV (1.2%), where the percentages are of those energies' mean size.", "method": "Plane-wave PAW DFT. rev-vdW-DF2 made the structures and vibrations, from starts that learned potentials proposed, and r²SCAN+rVV10, optB88-vdW and RPBE are single points on those structures. optB88-vdW is close kin to rev-vdW-DF2, so their agreement shows little, and RPBE has no dispersion, so it binds large fragments too weakly. A star marks what is adsorbed. Each fragment is alone in its cell on a clean face, where a film that grows is crowded and rough. Energies are electronic, with no zero-point energy unless they say so. The slab is Ir120, with its lowest 60 atoms held, in a cell of 1.82 nm² by 27.5 Å, with a dipole correction. Its k-mesh is 2×2 shifted for structures and 2×2 shifted for energies, which are extrapolated from a Gaussian smearing of 0.2 eV. Each energy had a search for lower electronic states. rev-vdW-DF2's also tested for a magnet, and the other methods have spin only where it found one. Free molecules and solids were relaxed in rev-vdW-DF2 too, in cells and meshes of their own, and each method has one cutoff for them and the slab. Atoms count as bonded within 1.22 times the sum of their covalent radii plus 0.1 Å, and hollows of different stacking aren't told apart. Wavenumbers are with the slab held still, so by the reduced mass the stretch of a bond to one of its atoms is too low, by up to about half where that atom is much the lighter.", "search": "The learned potential PET-MAD relaxed 112 starts, which were made by bringing the free molecule down onto the face, and as that could put its centre on the slab, 72 more that were docked. It then tried 96 changes to the lowest. Another learned potential relaxed 144 more starts. DFT relaxed 3 of the proposed structures.", "known_errors": ["Against 9 binding energies of H, O and small molecules on Ru, Rh and Ir, derived from measurements, the mean absolute error was 0.33 eV (29% of the mean size) in rev-vdW-DF2, 0.49 (43%) in r²SCAN+rVV10, 0.33 (29%) in optB88-vdW and 0.29 (25%) in RPBE. In rev-vdW-DF2, all of them were too strong. RPBE's error is mostly that of NH₃ and two alkanes, which it binds too weakly or not at all. In rev-vdW-DF2, 7 differences between them of over 0.2 eV (0.61 on average) were 25% off, and 100% had the right sign. So rev-vdW-DF2 missed our pass mark (0.2 eV and 25%, with differences under 50% off and 85% right in sign). Trends between faces are barely tested. No measured case had a halogen, a precursor or a large ligand, or was on Mo or a compound.", "In all 26 whole reactions that were checked against tabulated enthalpies (of metal halides, carbonyls and RuO₄), all four methods put the way from the gaseous precursor to the film too far uphill, by a mean 1.6 to 1.9 eV a molecule (47% to 57% of the mean size). Their spread doesn't show this error, and how it's shared among the steps is unknown.", "A random 75 early fragments were searched again, about three times as hard and from another seed. In rev-vdW-DF2 that found a state over 0.1 eV lower (3% of a mean formation energy) in 6 of them, by at most 0.8 eV. The larger ones among them had had about 50 to 65 starts on PET-MAD, where later ones have 112."], "first_starts_that_became_something_else_on_PET-MAD": {"Ir(acac)(CO)* + CO*": 6, "Ir(acac)* + 2 CO*": 2}, "adsorption_energy_eV": {"reaction": "Ir(acac)(CO)2(g) → Ir(acac)(CO)2*", "rev-vdW-DF2": -4.36, "r²SCAN+rVV10": -5.1, "optB88-vdW": -4.24, "RPBE": -1.97, "range": "3.13 eV, 80% of their mean size (0.86 eV without RPBE)", "signs": "agree"}, "formation_energy_eV": {"reaction": "Ir(solid) + 7 CH4(g) + 4 H2O(g) → Ir(acac)(CO)2* + 14.5 H2(g)", "rev-vdW-DF2": 5.38, "r²SCAN+rVV10": 5.91, "optB88-vdW": 5.07, "RPBE": 8.4, "range": "3.33 eV, 54% of their mean size (0.84 eV without RPBE)", "signs": "agree"}, "desorption": {"about": "Whole, by detailed balance with an ideal gas, assuming that every collision sticks with no barrier, on 15 sites a nm². It may react sooner. The adsorbate's atoms vibrate harmonically on a rigid slab, with imaginary modes and those under 50 cm⁻¹ raised to that, which understates the entropy of what is loosely bound.", "°C": [200, 300, 400], "rev-vdW-DF2_zero_point_change_on_adsorbing_eV": -0.09, "free_energy_of_adsorption_at_10_Pa_eV": {"rev-vdW-DF2": [-2.98, -2.69, -2.4], "r²SCAN+rVV10": [-3.72, -3.43, -3.14], "optB88-vdW": [-2.87, -2.58, -2.29], "RPBE": [-0.6, -0.31, -0.02]}, "log10_rate_constant_per_s": {"rev-vdW-DF2": [-28.1, -20.1, -14.4], "r²SCAN+rVV10": [-36.0, -26.6, -20.0], "optB88-vdW": [-26.9, -19.1, -13.6], "RPBE": [-2.7, 0.9, 3.4], "range": [33.3, 27.5, 23.4], "range_without_RPBE": [9.1, 7.5, 6.4]}}, "in_rev-vdW-DF2": {"bonded": "Ir to 5 Ir; C to 1 Ir (×3); O to 1 Ir", "bonds_to_the_slab_Å": {"Ir1–Ir(s)": [2.69, 2.7, 2.79, 2.84, 2.85], "C6–Ir(s)": [2.29], "O7–Ir(s)": [1.99], "C8–Ir(s)": [2.19], "C16–Ir(s)": [1.99]}, "own_bonds_Å": {"C2–C6": 1.51, "C6–O7": 1.35, "C6–C8": 1.45, "C8–C10": 1.46, "C10–C11": 1.5, "Ir1–O15": 2.31, "C10–O15": 1.26, "Ir1–C16": 2.11, "C16–O17": 1.18, "Ir1–C18": 1.86, "C18–O19": 1.16}, "bader_charge_e": -0.45, "bader_charges_e": {"Ir1": 0.42, "C2": 0.03, "C6": 0.55, "O7": -0.96, "C8": -0.12, "C10": 0.86, "C11": -0.01, "O15": -1.09, "C16": 0.8, "O17": -1.07, "C18": 0.98, "O19": -1.09}, "work_function_eV": {"clean": 5.53, "with_it": 5.29}, "d_band_centre_of_the_bonded_atoms_when_clean_eV": -2.05, "largest_move_of_a_slab_atom_Å": 0.12, "wavenumbers_cm-1": "41 56 66 71 77 81 85 107 111 121 140 146 167 208 212 219 306 318 327 375 398 404 409 446 474 484 497 536 593 611 822 862 887 964 984 992 998 1130 1176 1248 1329 1347 1376 1400 1409 1418 1423 1497 1791 1991 2927 2932 2987 2994 3034 3041 3050", "poses_and_their_eV_above_it_on_the_structures_mesh": [["Ir to 5 Ir; C to 1 Ir (×3); O to 1 Ir", 0.0], ["Ir to 5 Ir; C to 1 Ir (×3); O to 1 Ir", 0.28], ["Ir to 5 Ir; O to 1 Ir; C to 1 Ir (×3)", 0.73]], "structure_Å": "Ir1 0.00 0.00 0.98; C2 6.14 2.04 2.50; H3 6.93 1.59 1.87; H4 6.22 3.13 2.44; H5 6.31 1.72 3.54; C6 4.79 1.54 2.06; O7 4.69 0.19 2.00; C8 3.63 2.41 2.23; H9 3.88 3.38 2.66; C10 2.22 2.06 2.32; C11 1.24 3.15 2.67; H12 1.71 4.14 2.74; H13 0.43 3.18 1.93; H14 0.78 2.88 3.64; O15 1.81 0.89 2.11; C16 -1.58 1.07 1.89; O17 -1.70 1.44 3.00; C18 0.20 -1.37 2.22; O19 0.34 -2.23 2.99; Ir(s) 0.34 -1.17 -1.41; Ir(s) -0.20 1.54 -1.33; Ir(s) 2.21 0.61 -0.71; Ir(s) -1.92 -1.63 0.00; Ir(s) -2.47 1.08 0.12; Ir(s) 4.07 2.45 0.09; Ir(s) 4.61 -0.28 0.07"}, "run_times": ["a search for a fragment's poses with the learned potential PET-MAD (139 atoms): 2,344 s on 16 vCPUs (Intel Xeon).", "relaxations with a learned potential, and not DFT (139 atoms): 35 s on one shared H100.", "rev-vdW-DF2 relaxation of a slab, 4 runs (120 to 139 atoms): 117 to 2,155 s each on 16 vCPUs (AMD EPYC, Intel Xeon).", "rev-vdW-DF2 single point on a slab, with a search for lower electronic states, 3 runs (120 to 139 atoms): 104 to 699 s each on 16 vCPUs (AMD EPYC).", "r²SCAN+rVV10 single point on a slab, with a search for lower electronic states, 2 runs (120 to 139 atoms): 311 to 348 s each on 16 vCPUs (AMD EPYC).", "optB88-vdW single point on a slab, with a search for lower electronic states, 2 runs (120 to 139 atoms): 120 to 122 s each on 16 vCPUs (AMD EPYC).", "RPBE single point on a slab, with a search for lower electronic states, 2 runs (120 to 139 atoms): 76 to 281 s each on 16 vCPUs (AMD EPYC, Intel Xeon).", "rev-vdW-DF2 force constants of an adsorbate by finite differences in the DFT code, 4 runs (139 atoms): 1,546 to 5,577 s each on 16 vCPUs (AMD EPYC, Intel Xeon)."]}